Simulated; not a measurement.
{"formula": "SrSeO4", "space_group": "I4_1/a", "property": "band gap under pressure", "method": {"name": "r²SCAN, from cells of slightly less and more volume with the shape and atoms relaxed, at 0 K", "program": "dft", "known_error": "In our tests of r²SCAN on nine mostly stiff crystals without moments, the gap's dE/d ln V was on average 1.0 eV from the measured one and its dE/dP 7 meV per GPa, though a soft crystal's error per GPa can be many times that."}, "notes": ["The remaining notes are on the crystal's structure and ground state.", "The gap in r²SCAN is typically 20 to 30% too narrow, by our tests."], "structure": {"origin_choice": 2, "cell": {"a": 5.237, "c": 12.178}, "sites": [["Sr", "4a", 0, 0.25, 0.125], ["Se", "4b", 0, 0.25, 0.625], ["O", "16f", 0.1157, 0.0142, 0.6994]], "relaxed_in": "r²SCAN", "starting_structure": "a guess, made by putting other elements into another crystal's structure, and relaxing or resizing it with learned potentials"}, "values": {"gap_slope_with_pressure_meV_per_GPa": 49.9, "gap_slope_with_log_volume_eV": -3.81, "least_direct_gap_slope_with_log_volume_eV": -3.52, "hydrostatic_bulk_modulus_GPa": 76.4}, "ground_state": {"method": "r²SCAN", "program": "dft", "energy_above_hull_meV_per_atom": 9, "band_gap_eV": 4.57, "magnetic_order": "none"}, "notes_on_the_results": {"notes": ["With 2% less and more volume (steps of 0.02 in ln V), and the shape and atoms relaxed, the pressure changes by +1.61 and −1.44 GPa, which is a bulk modulus of 76.4 GPa. Each 1% of volume changes a by 0.28% and c by 0.44%.", "The r²SCAN gap changes by +77 meV when squeezed and by −75 meV when stretched, so dE/d ln V is −3.81 eV and dE/dP is 49.9 meV per GPa.", "The least direct gap changes by +71 meV when squeezed and by −69 meV when stretched, so its dE/d ln V is −3.52 eV and its dE/dP is 46.1 meV per GPa.", "The remaining notes are on the crystal's structure and ground state.", "The crystal lies 9 meV per atom above another structure of this formula, a measured one (COD 9014342) in space group P2_1/c."]}, "run_times": {"this_property": ["r²SCAN relaxation in a fixed cell, 5 runs (12 atoms, 245 k-points): from 6 s (2 steps) to 13 s (3 steps) on 16 vCPUs, summing to 49 s.", "r²SCAN single point with band energies, 3 runs (12 atoms, 75 k-points, bands at 26 k-points): 10 s each on 4 vCPUs (Intel Xeon), summing to 30 s.", "Together these used 15 vCPU-minutes."]}}